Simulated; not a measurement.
{"formula": "CsNdCdTe3", "space_group": "Cmcm", "property": "electric field gradients and quadrupole couplings", "method": {"name": "r²SCAN+rVV10", "program": "our DFT code", "known_error": "In our tests on 74 crystals, 83 quadrupole couplings of various elements lay typically 10% from the measured ones, and within 25% four times in five, though small ones can be far off."}, "notes": ["The gradients are for atoms at rest. Vzz is the tensor's principal value of largest size. A coupling is the size of eQVzz/h, for the isotope's tabulated quadrupole moment Q (Stone, IAEA, INDC(NDS)-0833, 2021). A site's number counts its element's sites in the structure's order.", "Spin–orbit coupling is left out, which can move the gradients at and beside Te. In our tests it moved some heavy elements' by next to nothing, and Bi's in Bi₂Se₃ by over half.", "Any hyperfine field from the 4f moments of Nd is left out.", "The remaining notes are on the crystal's structure and ground state.", "Nd is calculated as trivalent, with its 4f electrons held in the core, so their moment and levels are left out. Its PAW file is pslibrary's, regenerated with an added f projector that was set by agreement with VASP.", "The gap in r²SCAN+rVV10 is typically 20 to 30% too narrow, by our tests.", "With spin–orbit coupling a gap in r²SCAN+rVV10 is usually too narrow, so it needn't be nearer the real one than the gap without.", "The ground state's values with spin–orbit coupling are our DFT code's without it, plus the changes that VASP finds in r²SCAN, since our DFT code can't add it with our PAW files that hold 4f electrons in the core."], "caution": "Some of these results are doubtful; see the notes after them.", "values": {"sites": {"Cs": {"Vzz_1e21_V_per_m2": 2.06, "asymmetry": 0.33, "Vzz_axis": "along a", "isotope": "133Cs", "quadrupole_coupling_size_MHz": 0.171, "highest_NQR_line_MHz": 0.036}, "Nd": {"Vzz_1e21_V_per_m2": null}, "Cd": {"Vzz_1e21_V_per_m2": -5.3, "asymmetry": 0.36}, "Te1": {"Vzz_1e21_V_per_m2": -14.8, "asymmetry": 0.97}, "Te2": {"Vzz_1e21_V_per_m2": 25.7, "asymmetry": 0.04}}}, "structure": {"cell": {"a": 4.584, "b": 16.707, "c": 12.011}, "sites": [["Cs", "4c", 0, 0.2526, 0.25], ["Nd", "4a", 0, 0, 0], ["Cd", "4c", 0, 0.5399, 0.25], ["Te", "4c", 0, 0.9349, 0.25], ["Te", "8f", 0, 0.372, 0.5514]], "relaxed_in": "r²SCAN+rVV10", "starting_structure": "a measured one from the Crystallography Open Database"}, "ground_state": {"method": "r²SCAN+rVV10", "program": "our DFT code", "energy_above_hull_meV_per_atom": 0, "magnetic_order_without_4f_moments": "none"}, "notes_on_the_results": {"notes": ["In 10²¹ V/m², Vzz comes out as +5.22 (asymmetry 0.11) at Nd. That isn't given as a value, since the 4f electrons are frozen as a round shell, which leaves out their own gradient.", "Where the asymmetry is near 1, Vzz's sign and axis say little.", "The remaining notes are on the crystal's structure and ground state.", "The ground state's band edges weren't searched for again with spin–orbit coupling, so its gap with that may be too wide."]}, "run_times": {"this_property": ["Our DFT code, r²SCAN+rVV10 single point with electric field gradients (12 atoms, 96 k-points): 40 s on 4 vCPUs (AMD EPYC)."]}}